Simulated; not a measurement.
{"case": "Ti in place of Ni at the interface of NiSi(001) on Si(001)", "method": "The results below are calculated by density functional theory, and not measured. Each follows the name of its functional. The learned potential PET-MAD relaxed 260 starting structures. From its lowest and undistorted sites, r²SCAN in our DFT code (PAW, 500 eV, Gaussian smearing of 0.1 eV) relaxed 20 to 0.02 eV/Å on a shifted 3×2 k-mesh, and gave the listed sites' values on 5×4. The slab has a dipole correction. Its two ends are held, at the distance that PET-MAD's relaxation or else the clean cell gave, unless r²SCAN's stress across it was over 0.3 GPa and so reset that. HSE06, also in our DFT code, ran on the whole cell at r²SCAN's structures. Its value is its difference from r²SCAN on 3×2, added to r²SCAN's. Taking that on 2×2 instead moves the energies and shifts that are given by up to 0.03 eV. For 2 of HSE06's sites our DFT code warned that a state with a gap or unpaired electrons might lie lower, which wasn't pursued. Band edges are the bulk crystal's in the same functional, placed in the cell by the potential at its atoms. For the lower density, only each region's lowest site, and any undistorted rival of a distorted one, were relaxed again by r²SCAN in a wider cell, with spin where they had it and values on 2×3. The meshes leave a change of under about 0.03 eV between the densities unresolved. A site has spin only where a moment is given. Nothing has spin–orbit coupling.", "check_against_measurements": "This method failed its check against measurements: r²SCAN missed 14 segregation and partition energies at silicides and germanides by 0.46 eV (root mean square), against 0.28 eV for guessing zero, though nearly all of those rest on one study each and about half weren't at equilibrium. Its shifts at the lowest site missed 22 measured changes in the effective barrier, mostly at unknown densities of dopant, by 0.26 eV, against 0.29 eV for guessing no change, and had the right sign for only 11 of the 15 that were 0.1 eV or more. No measurement tested the segregation energy from the semiconductor's interior, which site is lowest, the barriers themselves, or any value in HSE06 or at the lower density.", "numerical_checks": "In 24 cases at contacts, r²SCAN single points in VASP came within 0.08 eV of our DFT code's for one segregation energy each and any shift, and a finer k-mesh moved those by up to 0.04 eV. A longer search found no lower site for that energy but for a form of Se in Si that only a dense sheet can take. A slab thinner by a fifth moved four dopants' energies at one contact by up to 0.07 eV from the semiconductor's interior and 0.13 eV from the metal's.", "limits": "This is one ordered interface at 0 K, with one dopant atom in each cell. It has no steps, dislocations, vacancies, clusters or second phases, which can dominate a real sample, and nothing tests whether so much of the dopant would dissolve.", "interface": "Calculated figures here are r²SCAN's, unless another method is named. NiSi (MnP type, space group Pnma, with a = 5.11, b = 3.35 and c = 5.57 Å before straining) is laid with its (001) face on Si(001), and its [2 1 0] direction along the semiconductor's [0 1 0]. The semiconductor has r²SCAN's own lattice, and the contact is strained to fit it, by +1.3% along that direction and +2.7% across it, with a shear strain of 0.5%. That leaves it under a mean tension of 3.5 GPa, which a relaxed film lacks. That stress lowers a dopant's energy inside the contact by about 0.11 eV for each 5 Å³ that it adds, and does the opposite for one that shrinks the crystal. This orientation was picked because it fits a small cell, and needn't be the one in which a real film grows. The Si ends in a plane of 5 Si (a whole one has 6), with 1 bond between those atoms. The next plane has 1 Ni, and the one over it 6 Si. At the interface, 1 Si and 1 Ni lie off the contact's own sites, and are counted with it. The bonds from the semiconductor to the contact, up to 1.2 times the sum of the covalent radii, are 8 Si–Ni of 2.30 to 2.79 Å and 7 Si–Si of 2.32 to 2.61 Å. The slab has 30 Å of the semiconductor under 17 Å of the contact. The contact's far face is held on the strained crystal's sites, and is bare. Hydrogen closes every bond of the semiconductor's far face. The learned potential PET-MAD searched over where each crystal ends and how the two lie, with single atoms of Ni and Si added or removed, and r²SCAN relaxed 10 of its lowest structures. The lowest of those was taken. Short anneals with that potential then found no lower arrangement of the same atoms, and in r²SCAN another is only 0.07 eV higher. The search may have missed a lower structure, and kept only abrupt ones, so any mixing or further reaction of the two crystals is left out. The structure wasn't compared with a measured one.", "definitions": "The segregation energy is that of the cell with Ti on the lowest site found at the interface, less that with it on the lowest found in one side's interior, both in place of Ni. It is negative where the dopant prefers the interface, which reaches from about 3.4 Å under the boundary to 3.7 Å over it. The boundary is the height at which Si, below, meets NiSi. The energies in sites count from that lowest site at the interface. Every cell is neutral and has one dopant, so in an interior too the dopants form a sheet. Its carriers can pass to the other side, 1 to 2 nm away, so that reference isn't a bulk crystal's at a set Fermi level. The shift is the doped cell's barrier for electrons less the clean cell's, from the electrostatic potential at the deep atoms of each side, so that it includes any band bending in the first 1 to 2 nm. The barrier for holes changes by as much the other way. A barrier lies between the Fermi level and a band edge of bulk Si, and is negative where the Fermi level is in that band. Ti was also tried in place of Si or as an interstitial, with DFT only where the potential put that near the lowest. Sites that replace different atoms are compared at the chemical potentials that the crystals Si and NiSi set.", "warnings": ["In r²SCAN the fit leaves NiSi under a mean tension of 3.5 GPa, which can move a misfitting dopant's energy there by tenths of an eV from a relaxed film's."], "dopant_density_in_1e14_per_cm2": 1.12, "segregation_energy_eV": {"from the interior of NiSi": {"r2SCAN": -1.86, "HSE06": -1.88}}, "electron_barrier_shift_eV": {"r2SCAN": -0.06, "HSE06": -0.08}, "lowest_site_at_the_interface": {"relaxed_in": "r2SCAN", "place": "the third atomic layer of NiSi", "sort": "in place of Ni", "height_over_the_boundary_A": 1.4, "neighbours": "9 Si at 2.53 to 2.77 Å and 4 Ni at 2.82 to 3.17 Å", "replaces_atom": 183, "moved_off_that_site_A": 0.6}, "barriers_eV": {"r2SCAN": {"clean": {"for electrons": 0.67, "for holes": 0.11}, "doped": {"for electrons": 0.61, "for holes": 0.17}}, "HSE06": {"clean": {"for electrons": 0.9, "for holes": 0.25}, "doped": {"for electrons": 0.82, "for holes": 0.33}}}, "at_a_lower_density_in_r2SCAN": {"dopant_density_in_1e14_per_cm2": 0.56, "segregation_energy_eV": {"from the interior of NiSi": -1.84}, "electron_barrier_shift_eV": -0.05, "neighbours_at_the_interface": "9 Si at 2.53 to 2.79 Å and 4 Ni at 2.79 to 3.22 Å"}, "over_all_sorts_of_site_in_r2SCAN": {"lowest_sort": {"at the interface": "in place of Ni", "inside Si": "as an interstitial", "inside NiSi": "in place of Ni"}, "segregation_energy_eV": {"from the interior of Si": -3.02, "from the interior of NiSi": -1.86}, "electron_barrier_shift_eV": -0.06}, "sites": [{"relaxed_in": "r2SCAN", "place": "the interior of Si", "sort": "as an interstitial", "height_over_the_boundary_A": -13.6, "neighbours": "10 Si at 2.46 to 2.78 Å", "moment_muB": {"r2SCAN": 2.5}, "counts_as_the_interface": false, "energy_eV": {"r2SCAN": 3.02}, "raises_the_upper_ends_levels_against_the_lowers_by_eV": {"r2SCAN": 0.66}}, {"relaxed_in": "r2SCAN", "place": "the third atomic layer of NiSi", "sort": "in place of Ni", "height_over_the_boundary_A": 1.4, "neighbours": "8 Si at 2.53 to 2.95 Å and 3 Ni at 2.77 to 3.08 Å", "replaces_atom": 159, "moved_off_that_site_A": 0.6, "counts_as_the_interface": true, "energy_eV": {"r2SCAN": 0.28}, "electron_barrier_shift_eV": {"r2SCAN": -0.08}}, {"relaxed_in": "r2SCAN", "place": "the third atomic layer of NiSi", "sort": "in place of Ni", "height_over_the_boundary_A": 1.4, "neighbours": "9 Si at 2.53 to 2.77 Å and 4 Ni at 2.82 to 3.17 Å", "replaces_atom": 183, "moved_off_that_site_A": 0.6, "counts_as_the_interface": true, "energy_eV": {"r2SCAN": 0.0, "HSE06": 0.0}, "electron_barrier_shift_eV": {"r2SCAN": -0.06, "HSE06": -0.08}}, {"relaxed_in": "r2SCAN", "place": "the fourth atomic layer of NiSi", "sort": "in place of Ni", "height_over_the_boundary_A": 2.1, "neighbours": "7 Si at 2.51 to 2.94 Å and 5 Ni at 2.60 to 3.17 Å", "replaces_atom": 152, "moved_off_that_site_A": 0.6, "largest_move_of_another_atom_A": 0.9, "counts_as_the_interface": true, "energy_eV": {"r2SCAN": 0.51}, "electron_barrier_shift_eV": {"r2SCAN": -0.13}}, {"relaxed_in": "r2SCAN", "place": "the fourth atomic layer of NiSi", "sort": "in place of Ni", "height_over_the_boundary_A": 2.2, "neighbours": "7 Si at 2.55 to 2.88 Å and 4 Ni at 2.60 to 3.02 Å", "replaces_atom": 184, "largest_move_of_another_atom_A": 0.7, "counts_as_the_interface": true, "energy_eV": {"r2SCAN": 0.89}, "electron_barrier_shift_eV": {"r2SCAN": -0.02}}, {"relaxed_in": "r2SCAN", "place": "the fourth atomic layer of NiSi", "sort": "in place of Ni", "height_over_the_boundary_A": 2.6, "neighbours": "6 Si at 2.46 to 2.93 Å and 6 Ni at 2.63 to 2.98 Å", "replaces_atom": 160, "counts_as_the_interface": true, "energy_eV": {"r2SCAN": 1.15}, "electron_barrier_shift_eV": {"r2SCAN": 0.02}}, {"relaxed_in": "r2SCAN", "place": "the interior of NiSi", "sort": "in place of Ni", "height_over_the_boundary_A": 7.1, "neighbours": "6 Si at 2.46 to 2.60 Å and 4 Ni at 2.62 to 2.82 Å", "replaces_atom": 224, "counts_as_the_interface": false, "energy_eV": {"r2SCAN": 1.86, "HSE06": 1.88}}, {"relaxed_in": "r2SCAN", "place": "the interior of NiSi", "sort": "in place of Ni", "height_over_the_boundary_A": 7.1, "neighbours": "7 Si at 2.44 to 3.03 Å and 4 Ni at 2.55 to 2.89 Å", "replaces_atom": 240, "counts_as_the_interface": false, "energy_eV": {"r2SCAN": 1.92}}], "change_in_an_electrons_potential_energy": {"about": "In r²SCAN, with the dopant on that lowest site: the median over the other atoms in slices of 4 Å, against the deep atoms of Si.", "height_over_the_boundary_A": [-29, -26, -22, -18, -14, -10, -5, -2, 2, 6, 10, 14, 16], "eV": [0.0, 0.0, 0.0, 0.0, 0.0, 0.0, -0.01, -0.03, 0.04, 0.07, 0.06, 0.06, 0.07]}, "structures": {"about": "Cartesian positions in Å, both relaxed in r²SCAN. The doped one has the lowest site at the interface, and began from PET-MAD's relaxed structure. Atoms count from 1.", "cell": [[3.8496, 7.6993, 0.0], [-7.6993, 7.6993, 0.0], [0.0, 0.0, 60.9708]], "boundary_z": 37.75, "held_atoms": [1, 2, 9, 10, 17, 18, 25, 26, 33, 34, 41, 42, 49, 50, 51, 52, 53, 54, 55, 56, 57, 58, 59, 60, 204, 205, 206, 207, 220, 221, 222, 223, 236, 237, 238, 239, 252, 253, 254, 255, 268, 269, 270, 271], "clean": ["Si 3.535 7.681 7.873", "Si 0.033 1.907 9.158", "Si -5.745 5.756 10.518", "Si -5.783 7.681 11.877", "Si -0.008 11.530 13.237", "Si -3.854 5.755 14.597", "Si 1.920 9.605 15.958", "Si -1.929 3.830 17.319", "Si -0.315 3.832 7.873", "Si 0.033 5.756 9.159", "Si -5.746 9.605 10.518", "Si 1.917 3.831 11.877", "Si -3.858 7.680 13.237", "Si -3.854 9.605 14.598", "Si -1.929 5.755 15.958", "Si -1.929 7.679 17.318", "Si -0.315 7.681 7.873", "Si 0.033 9.606 9.159", "Si 1.954 5.756 10.518", "Si 1.917 7.681 11.877", "Si -3.858 11.530 13.237", "Si -3.854 13.454 14.597", "Si -1.929 9.605 15.958", "Si -1.929 11.529 17.319", "Si -0.315 11.531 7.873", "Si -3.817 5.756 9.159", "Si -1.896 1.906 10.518", "Si -1.933 3.831 11.877", "Si 3.842 7.680 13.237", "Si -0.005 1.906 14.597", "Si -1.930 13.454 15.958", "Si -5.779 7.679 17.318", "Si -4.165 7.681 7.873", "Si -3.817 9.606 9.159", "Si -1.896 5.756 10.518", "Si -1.933 7.681 11.877", "Si -0.008 3.831 13.237", "Si -0.005 5.755 14.597", "Si -5.779 9.605 15.958", "Si -5.779 11.529 17.319", "Si -4.164 11.531 7.873", "Si -3.816 13.456 9.159", "Si -1.896 9.605 10.518", "Si -1.933 11.530 11.877", "Si -0.008 7.680 13.237", "Si -0.005 9.605 14.598", "Si 1.920 5.755 15.958", "Si 1.920 7.679 17.318", "H 2.062 7.680 7.670", "H -7.448 7.681 6.500", "H 0.252 3.832 6.500", "H -1.788 3.831 7.670", "H -1.788 7.683 7.670", "H 0.252 7.680 6.501", "H -1.788 11.531 7.670", "H -3.599 3.832 6.500", "H -5.638 7.681 7.670", "H -3.597 7.682 6.500", "H -5.637 11.531 7.671", "H -3.597 11.531 6.501", "Si -3.854 15.378 18.679", "Si -0.004 1.904 20.039", "Si -1.928 13.454 21.402", "Si -5.778 7.680 22.763", "Si -0.003 11.527 24.118", "Si -3.856 5.751 25.477", "Si 1.924 9.603 26.849", "Si -1.931 3.830 28.212", "Si -3.853 15.369 29.562", "Si -0.005 3.830 18.680", "Si -0.004 5.755 20.040", "Si -5.779 9.603 21.399", "Si -5.778 11.527 22.759", "Si -3.853 7.681 24.125", "Si -3.852 9.607 25.487", "Si -1.932 5.746 26.836", "Si -1.925 7.673 28.185", "Si -0.009 3.836 29.577", "Si -0.004 7.679 18.678", "Si -0.004 9.603 20.039", "Si 1.921 5.755 21.402", "Si 1.921 7.679 22.764", "Si -3.852 11.526 24.119", "Si -3.852 13.449 25.479", "Si -1.923 9.611 26.846", "Si -1.925 11.536 28.213", "Si -0.003 7.657 29.543", "Si -0.004 11.529 18.680", "Si -3.854 5.755 20.040", "Si 1.921 9.602 21.400", "Si -1.928 3.829 22.758", "Si -3.853 15.379 24.125", "Si -0.003 1.907 25.485", "Si -1.929 13.452 26.841", "Si -5.780 7.679 28.197", "Si -0.003 11.531 29.582", "Si -3.854 7.679 18.678", "Si -3.854 9.603 20.039", "Si -1.929 5.756 21.401", "Si -1.928 7.680 22.763", "Si -0.004 3.827 24.118", "Si -0.004 5.748 25.481", "Si -5.779 9.610 26.848", "Si -5.777 11.531 28.218", "Si -3.848 7.685 29.541", "Si -3.854 11.529 18.680", "Si -3.853 13.454 20.041", "Si -1.929 9.602 21.399", "Si -1.928 11.526 22.758", "Si -0.003 7.679 24.126", "Si 0.000 9.606 25.484", "Si 1.923 5.744 26.839", "Si 1.926 7.666 28.195", "Si -3.847 11.535 29.580", "Si -0.022 1.896 30.914", "Si -5.741 5.768 32.292", "Si -5.772 7.706 33.649", "Si 0.009 11.466 35.071", "Si -4.063 5.712 36.398", "Si -1.727 1.905 37.974", "Si -0.002 5.762 30.946", "Si -5.784 9.593 32.247", "Si -5.773 11.502 33.606", "Si -3.907 7.696 35.088", "Si -3.691 9.689 36.354", "Si -2.002 5.783 37.556", "Si -0.018 9.568 30.900", "Si 1.926 5.772 32.310", "Si 1.911 7.706 33.685", "Si -3.771 11.503 34.866", "Si -3.848 13.397 36.214", "Si -2.267 7.785 38.707", "Si -3.834 5.784 30.920", "Si 1.890 9.587 32.263", "Si -1.997 3.822 33.589", "Si 0.010 0.012 35.015", "Si 0.012 1.956 36.363", "Si -2.168 13.195 37.837", "Si -3.844 9.594 30.916", "Si -1.930 5.791 32.313", "Si -1.928 7.685 33.750", "Si -0.072 3.782 34.877", "Si -0.032 5.691 36.228", "Si -5.747 10.341 37.471", "Si -3.840 13.460 30.950", "Si -1.921 9.555 32.285", "Si -1.840 11.497 33.589", "Si 0.027 7.764 35.120", "Si 0.037 9.645 36.636", "Si 1.928 5.040 37.331", "Ni -5.861 9.662 39.691", "Ni 0.779 4.334 40.373", "Si -3.802 9.717 38.960", "Si -4.628 11.447 40.749", "Ni -2.969 8.458 42.410", "Ni -4.143 10.689 43.003", "Si -5.232 9.022 41.822", "Si 1.263 3.597 43.589", "Ni -0.466 6.515 39.768", "Ni -1.244 9.086 40.318", "Si 1.891 6.129 39.381", "Si 0.825 8.195 40.809", "Ni 2.346 5.218 42.394", "Ni 1.210 7.523 43.044", "Si 0.089 5.824 41.917", "Si -1.030 8.241 43.635", "Ni -2.566 11.567 39.612", "Ni -3.786 13.638 40.447", "Si -0.415 10.983 39.132", "Si -5.179 5.426 40.746", "Ni 0.052 9.830 42.382", "Ni -1.050 12.223 43.012", "Si -2.165 10.650 41.739", "Si -3.324 12.884 43.521", "Ni 2.879 8.185 39.696", "Ni -2.376 2.676 40.278", "Si -6.408 7.429 39.241", "Si -0.033 2.162 40.918", "Ni -6.016 6.835 42.350", "Ni 0.485 1.402 43.096", "Si 3.219 7.462 41.904", "Si -1.842 2.031 43.618", "Ni -3.042 5.229 39.689", "Ni -4.279 7.652 40.189", "Si -1.078 4.114 39.054", "Si -2.252 6.872 41.066", "Ni -0.762 3.649 42.432", "Ni -1.870 5.993 43.142", "Si -2.930 4.332 41.829", "Si -4.090 6.748 43.606", "Ni -1.899 9.864 37.856", "Ni -5.660 9.812 45.120", "Ni 0.883 4.401 45.786", "Si -3.396 9.184 44.576", "Si -4.540 11.441 46.317", "Ni -2.997 8.345 47.832", "Ni -5.662 9.812 50.557", "Ni 0.883 4.413 51.214", "Ni -4.153 10.652 48.504", "Si -3.394 9.131 50.017", "Si -5.266 9.025 47.302", "Si 1.271 3.621 49.037", "Si -4.553 11.446 51.802", "Ni -3.007 8.348 53.259", "Ni -4.162 10.658 53.937", "Si -5.272 9.029 52.725", "Si 1.272 3.640 54.471", "Ni -0.269 6.713 45.117", "Ni -1.424 9.052 45.796", "Si 1.985 6.023 44.569", "Si 0.834 8.346 46.332", "Ni 2.389 5.254 47.828", "Ni -0.272 6.728 50.559", "Ni -1.425 9.032 51.223", "Ni 1.233 7.555 48.509", "Si 1.997 6.041 50.020", "Si 0.123 5.926 47.297", "Si -1.034 8.247 49.049", "Si 0.834 8.366 51.802", "Ni 2.382 5.269 53.259", "Ni 1.227 7.579 53.937", "Si 0.117 5.949 52.725", "Si -1.038 8.259 54.471", "Ni -2.580 11.380 45.085", "Ni -3.731 13.657 45.746", "Si -0.329 10.685 44.543", "Si -1.472 12.988 46.323", "Ni 0.073 9.875 47.836", "Ni -2.580 11.353 50.559", "Ni -3.732 13.654 51.218", "Ni -1.078 12.191 48.509", "Si -0.315 10.665 50.019", "Si -2.190 10.575 47.287", "Si -3.342 12.871 49.044", "Si -1.473 12.986 51.803", "Ni 0.073 9.888 53.259", "Ni -1.082 12.198 53.937", "Si -2.192 10.569 52.725", "Si -3.347 12.879 54.471", "Ni 2.803 8.238 45.111", "Ni -2.222 2.855 45.793", "Si -6.454 7.588 44.573", "Si 0.059 2.181 46.320", "Ni -6.080 6.805 47.826", "Ni 2.806 8.269 50.560", "Ni -2.194 2.874 51.222", "Ni 0.459 1.401 48.505", "Si -6.474 7.587 50.016", "Si 3.204 7.461 47.295", "Si -1.810 2.081 49.048", "Si 0.065 2.207 51.802", "Ni -6.087 6.809 53.259", "Ni 0.458 1.419 53.937", "Si 3.197 7.489 52.725", "Si -1.807 2.100 54.471", "Ni -3.364 5.193 45.120", "Ni -4.494 7.520 45.782", "Si -1.099 4.472 44.618", "Si -2.240 6.822 46.326", "Ni -0.705 3.707 47.825", "Ni -3.352 5.193 50.558", "Ni -4.503 7.495 51.216", "Ni -1.845 6.022 48.505", "Si -1.086 4.501 50.016", "Si -2.967 4.398 47.293", "Si -4.109 6.712 49.042", "Si -2.245 6.828 51.801", "Ni -0.697 3.729 53.259", "Ni -1.852 6.039 53.937", "Si -2.962 4.410 52.725", "Si -4.117 6.719 54.471"], "doped": ["Si 3.535 7.681 7.841", "Si 0.033 1.907 9.126", "Si -5.742 5.754 10.487", "Si -5.765 7.678 11.847", "Si 0.014 11.525 13.208", "Si -3.822 5.750 14.569", "Si 1.957 9.597 15.931", "Si -1.882 3.822 17.293", "Si -0.315 3.832 7.841", "Si 0.033 5.756 9.127", "Si -5.742 9.603 10.487", "Si 1.935 3.828 11.847", "Si -3.836 7.675 13.208", "Si -3.822 9.600 14.570", "Si -1.893 5.747 15.931", "Si -1.882 7.671 17.292", "Si -0.315 7.681 7.841", "Si 0.033 9.606 9.127", "Si 1.958 5.754 10.487", "Si 1.935 7.678 11.847", "Si -3.836 11.525 13.208", "Si -3.822 13.449 14.569", "Si -1.893 9.597 15.931", "Si -1.882 11.522 17.293", "Si -0.315 11.531 7.841", "Si -3.817 5.756 9.127", "Si -1.892 1.904 10.487", "Si -1.915 3.828 11.847", "Si 3.863 7.675 13.208", "Si 0.028 1.900 14.569", "Si -1.893 13.447 15.931", "Si -5.732 7.671 17.292", "Si -4.165 7.681 7.841", "Si -3.817 9.606 9.127", "Si -1.892 5.753 10.487", "Si -1.915 7.678 11.847", "Si 0.014 3.826 13.208", "Si 0.028 5.750 14.569", "Si -5.743 9.597 15.931", "Si -5.732 11.521 17.293", "Si -4.164 11.531 7.842", "Si -3.816 13.456 9.127", "Si -1.892 9.603 10.487", "Si -1.915 11.527 11.847", "Si 0.014 7.675 13.208", "Si 0.028 9.600 14.570", "Si 1.957 5.747 15.931", "Si 1.968 7.671 17.292", "H 2.062 7.680 7.638", "H -7.448 7.681 6.468", "H 0.252 3.832 6.468", "H -1.788 3.831 7.638", "H -1.788 7.683 7.639", "H 0.252 7.680 6.469", "H -1.788 11.531 7.639", "H -3.599 3.832 6.468", "H -5.638 7.681 7.638", "H -3.597 7.682 6.468", "H -5.637 11.531 7.639", "H -3.597 11.531 6.469", "Si -3.803 15.368 18.654", "Si 0.058 1.893 20.015", "Si -1.862 13.442 21.378", "Si -5.700 7.667 22.741", "Si 0.078 11.512 24.096", "Si -3.762 5.735 25.458", "Si 2.018 9.586 26.831", "Si -1.822 3.810 28.199", "Si -3.740 15.355 29.546", "Si 0.047 3.820 18.655", "Si 0.058 5.745 20.016", "Si -5.712 9.590 21.376", "Si -5.701 11.514 22.736", "Si -3.772 7.666 24.103", "Si -3.761 9.592 25.465", "Si -1.834 5.725 26.818", "Si -1.819 7.653 28.164", "Si 0.109 3.817 29.561", "Si 0.047 7.669 18.653", "Si 0.059 9.593 20.015", "Si 1.987 5.742 21.378", "Si 1.998 7.666 22.741", "Si -3.771 11.512 24.096", "Si -3.759 13.434 25.458", "Si -1.829 9.592 26.824", "Si -1.817 11.516 28.192", "Si 0.104 7.635 29.526", "Si 0.047 11.519 18.655", "Si -3.791 5.745 20.016", "Si 1.987 9.590 21.377", "Si -1.851 3.816 22.736", "Si -3.772 15.364 24.103", "Si 0.087 1.892 25.464", "Si -1.832 13.435 26.821", "Si -5.674 7.664 28.176", "Si 0.105 11.509 29.566", "Si -3.803 7.669 18.653", "Si -3.791 9.592 20.014", "Si -1.863 5.743 21.377", "Si -1.851 7.667 22.741", "Si 0.077 3.813 24.097", "Si 0.090 5.733 25.460", "Si -5.684 9.594 26.826", "Si -5.669 11.516 28.195", "Si -3.738 7.663 29.518", "Si -3.803 11.519 18.655", "Si -3.791 13.444 20.016", "Si -1.862 9.590 21.376", "Si -1.851 11.513 22.736", "Si 0.078 7.664 24.104", "Si 0.092 9.591 25.464", "Si 2.022 5.731 26.819", "Si 2.033 7.650 28.180", "Si -3.737 11.516 29.556", "Si 0.123 1.882 30.905", "Si -5.632 5.743 32.278", "Si -5.630 7.665 33.657", "Si 0.119 11.442 35.084", "Si -3.814 5.675 36.472", "Si -1.674 1.864 37.941", "Si 0.109 5.742 30.934", "Si -5.629 9.560 32.246", "Si -5.616 11.484 33.584", "Si -3.764 7.648 35.111", "Si -3.661 9.656 36.348", "Si -1.601 5.775 37.456", "Si 0.108 9.544 30.885", "Si 2.050 5.753 32.286", "Si 2.076 7.694 33.650", "Si -3.625 11.486 34.881", "Si -3.602 13.382 36.250", "Si -2.419 7.633 38.721", "Si -3.728 5.765 30.901", "Si 2.030 9.574 32.237", "Si -1.893 3.801 33.578", "Si 0.154 -0.003 35.030", "Si 0.105 1.975 36.351", "Si -2.050 13.366 38.049", "Si -3.714 9.572 30.891", "Si -1.827 5.768 32.296", "Si -1.812 7.665 33.726", "Si 0.067 3.745 34.808", "Si 0.252 5.681 36.076", "Si -5.671 10.363 37.491", "Si -3.724 13.440 30.924", "Si -1.796 9.538 32.268", "Si -1.715 11.477 33.579", "Si 0.175 7.763 35.036", "Si 0.093 9.590 36.598", "Si 2.131 5.055 37.312", "Ni -5.773 9.753 39.723", "Ni 0.835 4.368 40.389", "Si -3.718 9.763 39.013", "Si -4.549 11.498 40.764", "Ni -3.019 8.397 42.416", "Ni -4.159 10.687 43.010", "Si -5.277 9.043 41.847", "Si 1.227 3.612 43.558", "Ni -0.547 6.481 39.691", "Ni -1.478 8.990 40.332", "Si 1.802 6.191 39.306", "Si 0.698 8.245 40.771", "Ni 2.331 5.245 42.386", "Ni 1.158 7.541 43.022", "Si 0.042 5.858 41.874", "Si -1.065 8.241 43.610", "Ni -2.406 11.576 39.578", "Ni -3.829 13.680 40.397", "Si -0.369 10.542 39.042", "Si -5.292 5.454 40.872", "Ni 0.027 9.848 42.339", "Ni -1.101 12.221 43.052", "Si -2.193 10.624 41.765", "Si -3.373 12.887 43.563", "Ni 2.756 8.220 39.706", "Ni -2.284 2.756 40.208", "Si -6.527 7.633 39.268", "Si -0.012 2.170 40.892", "Ni -6.095 6.857 42.403", "Ni 0.440 1.412 43.089", "Si 3.167 7.479 41.885", "Si -1.875 2.041 43.597", "Ti -3.421 5.246 39.179", "Ni -4.348 7.696 40.212", "Si -0.950 4.135 39.036", "Si -2.366 6.751 41.021", "Ni -0.810 3.666 42.396", "Ni -1.921 5.984 43.111", "Si -3.029 4.380 41.694", "Si -4.139 6.734 43.624", "Ni -1.905 9.593 37.807", "Ni -5.686 9.827 45.106", "Ni 0.845 4.405 45.764", "Si -3.422 9.171 44.568", "Si -4.574 11.446 46.317", "Ni -3.018 8.346 47.831", "Ni -5.675 9.812 50.557", "Ni 0.875 4.412 51.214", "Ni -4.173 10.653 48.502", "Si -3.408 9.132 50.017", "Si -5.290 9.033 47.298", "Si 1.254 3.622 49.039", "Si -4.561 11.445 51.802", "Ni -3.007 8.349 53.259", "Ni -4.162 10.658 53.937", "Si -5.272 9.029 52.725", "Si 1.272 3.640 54.471", "Ni -0.307 6.712 45.099", "Ni -1.451 9.047 45.785", "Si 1.947 6.039 44.556", "Si 0.799 8.344 46.327", "Ni 2.362 5.256 47.828", "Ni -0.285 6.727 50.559", "Ni -1.434 9.033 51.219", "Ni 1.207 7.554 48.505", "Si 1.982 6.044 50.019", "Si 0.097 5.925 47.287", "Si -1.053 8.244 49.047", "Si 0.825 8.363 51.802", "Ni 2.382 5.269 53.259", "Ni 1.227 7.579 53.937", "Si 0.117 5.949 52.725", "Si -1.038 8.259 54.471", "Ni -2.610 11.373 45.095", "Ni -3.772 13.662 45.765", "Si -0.356 10.677 44.538", "Si -1.501 12.989 46.324", "Ni 0.051 9.875 47.832", "Ni -2.593 11.354 50.558", "Ni -3.741 13.655 51.215", "Ni -1.098 12.191 48.507", "Si -0.329 10.668 50.016", "Si -2.211 10.572 47.286", "Si -3.361 12.869 49.041", "Si -1.481 12.986 51.803", "Ni 0.073 9.888 53.259", "Ni -1.082 12.198 53.937", "Si -2.192 10.569 52.725", "Si -3.347 12.879 54.471", "Ni 2.761 8.250 45.108", "Ni -2.248 2.858 45.781", "Si -6.501 7.611 44.605", "Si 0.033 2.188 46.311", "Ni -6.106 6.809 47.825", "Ni 2.794 8.271 50.557", "Ni -2.205 2.873 51.218", "Ni 0.440 1.406 48.499", "Si -6.487 7.591 50.014", "Si 3.172 7.471 47.296", "Si -1.830 2.080 49.043", "Si 0.056 2.204 51.803", "Ni -6.087 6.809 53.259", "Ni 0.458 1.419 53.937", "Si 3.197 7.489 52.725", "Si -1.807 2.100 54.471", "Ni -3.390 5.189 45.120", "Ni -4.522 7.521 45.791", "Si -1.136 4.473 44.585", "Si -2.268 6.820 46.325", "Ni -0.723 3.708 47.823", "Ni -3.363 5.194 50.557", "Ni -4.515 7.495 51.215", "Ni -1.863 6.022 48.503", "Si -1.098 4.503 50.015", "Si -2.987 4.397 47.293", "Si -4.129 6.710 49.039", "Si -2.253 6.825 51.802", "Ni -0.697 3.729 53.259", "Ni -1.852 6.039 53.937", "Si -2.962 4.410 52.725", "Si -4.117 6.719 54.471"]}, "run_times": ["r²SCAN relaxation in our DFT code, 24 runs (271 to 272 atoms): 442 to 1,409 s each on 16 vCPUs (AMD EPYC, Intel Xeon).", "search of the dopant's sites with the learned potential PET-MAD (271 atoms): 1,947 s on 16 vCPUs (AMD EPYC).", "r²SCAN single point in our DFT code, 8 runs (2 to 271 atoms): 3 to 370 s each on 16 vCPUs (AMD EPYC).", "r²SCAN single point in our DFT code, 13 runs (271 to 542 atoms): 414 to 983 s each on 32 vCPUs (AMD EPYC).", "r²SCAN relaxation in our DFT code (272 atoms): 652 s on 32 vCPUs (AMD EPYC).", "run in our DFT code that needed a larger machine (272 atoms): 897 s on 60 vCPUs (Intel Xeon).", "r²SCAN single point in our DFT code (272 atoms): 939 s on 60 vCPUs (Intel Xeon).", "HSE06 single point in our DFT code, 3 runs (271 atoms): 638 to 1,128 s each on 60 vCPUs (Intel Xeon).", "HSE06 single point in our DFT code, 3 runs (271 atoms): 462 to 474 s each on 32 vCPUs (AMD EPYC).", "r²SCAN relaxation in our DFT code, 4 runs (542 atoms): 796 to 1,470 s each on 60 vCPUs (AMD EPYC, Intel Xeon).", "r²SCAN band edges of a bulk crystal in our DFT code, 2 runs (2 atoms): 5 s each on 16 vCPUs (AMD EPYC).", "HSE06 band edges of a bulk crystal in our DFT code (2 atoms): 7 s on 16 vCPUs (AMD EPYC)."]}